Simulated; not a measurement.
{"formula": "C16H8F8I4S2", "space_group": "P-1", "property": "electric field gradients and quadrupole couplings", "method": {"name": "r²SCAN+rVV10", "program": "dft", "known_error": "In our tests on 74 crystals, 83 quadrupole couplings of various elements lay typically 10% from the measured ones, and within 25% four times in five, though small ones can be far off."}, "notes": ["The gradients are for atoms at rest. Vzz is the tensor's principal value of largest size. A coupling is the size of eQVzz/h, for the isotope's tabulated quadrupole moment Q (Stone, IAEA, INDC(NDS)-0833, 2021). A site's number counts its element's sites in the structure's order.", "Spin–orbit coupling is left out, which can move the gradients at and beside I. In our tests it moved some heavy elements' by next to nothing, and Bi's in Bi₂Se₃ by over half.", "Our tests had no ²H. Where water or a CH₃, NH₃ or NH₄ group turns, a measured coupling is an average, and can be far smaller.", "The remaining notes are on the crystal's structure and ground state.", "In a crystal of molecules, the gap in r²SCAN+rVV10 was typically 35 to 45% narrower than by G₀W₀ in our tests."], "values": {"sites": {"C1": {"Vzz_1e21_V_per_m2": 4.08, "asymmetry": 0.52}, "C2": {"Vzz_1e21_V_per_m2": 3.95, "asymmetry": 0.56}, "C3": {"Vzz_1e21_V_per_m2": -1.6, "asymmetry": 0.77}, "C4": {"Vzz_1e21_V_per_m2": -1.55, "asymmetry": 0.58}, "C5": {"Vzz_1e21_V_per_m2": 3.89, "asymmetry": 0.57}, "C6": {"Vzz_1e21_V_per_m2": 3.88, "asymmetry": 0.58}, "C7": {"Vzz_1e21_V_per_m2": 2.3, "asymmetry": 0.47}, "C8": {"Vzz_1e21_V_per_m2": 2.36, "asymmetry": 0.48}, "H1": {"Vzz_1e21_V_per_m2": 2.7, "asymmetry": 0.03, "isotope": "2H", "quadrupole_coupling_size_MHz": 0.186, "highest_NQR_line_MHz": 0.141}, "H2": {"Vzz_1e21_V_per_m2": 2.68, "asymmetry": 0.03, "isotope": "2H", "quadrupole_coupling_size_MHz": 0.185, "highest_NQR_line_MHz": 0.14}, "H3": {"Vzz_1e21_V_per_m2": 2.7, "asymmetry": 0.02, "isotope": "2H", "quadrupole_coupling_size_MHz": 0.186, "highest_NQR_line_MHz": 0.141}, "H4": {"Vzz_1e21_V_per_m2": 2.68, "asymmetry": 0.03, "isotope": "2H", "quadrupole_coupling_size_MHz": 0.185, "highest_NQR_line_MHz": 0.14}, "S": {"Vzz_1e21_V_per_m2": -21.8, "asymmetry": 0.7, "isotope": "33S", "quadrupole_coupling_size_MHz": 36.6, "highest_NQR_line_MHz": 19.8}, "I1": {"Vzz_1e21_V_per_m2": 126, "asymmetry": 0.1, "Vzz_axis": "towards a neighbouring C", "isotope": "127I", "quadrupole_coupling_size_MHz": 2102, "highest_NQR_line_MHz": 629}, "I2": {"Vzz_1e21_V_per_m2": 129, "asymmetry": 0.08, "Vzz_axis": "towards a neighbouring C", "isotope": "127I", "quadrupole_coupling_size_MHz": 2140, "highest_NQR_line_MHz": 641}, "F1": {"Vzz_1e21_V_per_m2": 28.4, "asymmetry": 0.14}, "F2": {"Vzz_1e21_V_per_m2": 28.4, "asymmetry": 0.16}, "F3": {"Vzz_1e21_V_per_m2": 28.6, "asymmetry": 0.15}, "F4": {"Vzz_1e21_V_per_m2": 28.5, "asymmetry": 0.16}}}, "structure": {"cell": {"a": 6.364, "b": 8.273, "c": 11.491, "alpha": 65.5, "beta": 91.24, "gamma": 81.39}, "sites": [["C", "2i", 0.0656, 0.2724, 0.0396], ["C", "2i", 0.0874, 0.6763, 0.2008], ["C", "2i", 0.0942, 0.3916, 0.8114], ["C", "2i", 0.1161, 0.7956, 0.9723], ["C", "2i", 0.1699, 0.3644, 0.9334], ["C", "2i", 0.1904, 0.7693, 0.0944], ["C", "2i", 0.2633, 1.0095, 0.4503], ["C", "2i", 0.3348, 0.1834, 0.4348], ["H", "2i", 0.1398, 0.0364, 0.3739], ["H", "2i", 0.1992, 0.2783, 0.439], ["H", "2i", 0.1987, 0.9463, 0.5427], ["H", "2i", 0.4009, 0.2466, 0.3428], ["S", "2i", 0.4719, 0.8445, 0.4371], ["I", "2i", 0.2499, 0.5293, 0.6509], ["I", "2i", 0.2781, 0.9316, 0.8131], ["F", "2i", 0.1433, 0.2529, 0.1549], ["F", "2i", 0.1643, 0.6567, 0.3159], ["F", "2i", 0.3424, 0.4286, 0.9507], ["F", "2i", 0.3607, 0.8363, 0.1117]], "relaxed_in": "r²SCAN+rVV10", "starting_structure": "a measured one from the Crystallography Open Database"}, "ground_state": {"method": "r²SCAN+rVV10", "program": "dft", "energy_above_hull_meV_per_atom": 344, "magnetic_order": "none"}, "notes_on_the_results": {"notes": ["By Löwdin's projections, I1's p orbital along the axis of Vzz holds 1.02 electrons, and the two across it 1.93 each on average; I2's p orbital along the axis of Vzz holds 1.02 electrons, and the two across it 1.94 each on average. These counts move charge from anions to cations, so they compare only between sites with like neighbours, and to about 0.03 electron. In our tests such counts followed large changes of a gradient, but not always those of about 10%.", "The remaining notes are on the crystal's structure and ground state.", "Its volume ends 5% smaller than in the measured structure from which it began. The calculation leaves out thermal and zero-point expansion."]}, "run_times": {"this_property": ["r²SCAN+rVV10 single point with electric field gradients (38 atoms, 72 k-points): 26 s on 16 vCPUs (Intel Xeon).", "r²SCAN+rVV10 single point (38 atoms, 72 k-points): 31 s on 16 vCPUs (AMD EPYC).", "Together these used 15 vCPU-minutes."]}}